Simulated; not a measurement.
{"formula": "K4MgW3O12", "space_group": "P-1", "property": "spin–orbit splittings at the band edges", "method": {"name": "r²SCAN with spin–orbit coupling", "program": "dft", "known_error": "In our tests on 11 semiconductors with no atom heavier than tellurium, r²SCAN's split-off energies were typically 5% under the measured ones (in Carrier and Wei, arXiv:cond-mat/0403409), while its gaps are usually too narrow, and its spin splittings have had only one test against measurement (Sakano et al., arXiv:1205.3005)."}, "notes": ["The bands, and so the gap, were made self-consistent with spin–orbit coupling, with no atom moved.", "The crystal has an inversion, which with time reversal keeps every level twofold, so no band's spins are split.", "Coordinates of k are in the reciprocal axes of the conventional cell.", "The remaining notes are on the crystal's structure and ground state.", "In a wide-gap oxide of Ti, V, Nb, Ta, Mo or W, the gap in r²SCAN is typically 0 to 15% below the measured edge of absorption, by our tests."], "structure": {"cell": {"a": 7.791, "b": 9.92, "c": 9.964, "alpha": 93.2, "beta": 106.26, "gamma": 105.86}, "sites": [["K", "1a", 0, 0, 0], ["K", "1d", 0.5, 0, 0], ["K", "2i", 0.1422, 0.5635, 0.8843], ["K", "2i", 0.2451, 0.5269, 0.4717], ["K", "2i", 0.2817, 0.2401, 0.7774], ["Mg", "2i", 0.3395, 0.1222, 0.4512], ["W", "2i", 0.1162, 0.8516, 0.6088], ["W", "2i", 0.2616, 0.8151, 0.2554], ["W", "2i", 0.3809, 0.3585, 0.1906], ["O", "2i", 0.0543, 0.6973, 0.272], ["O", "2i", 0.1123, 0.1472, 0.4956], ["O", "2i", 0.1045, 0.6739, 0.6296], ["O", "2i", 0.1764, 0.9494, 0.7778], ["O", "2i", 0.2041, 0.4422, 0.1411], ["O", "2i", 0.2571, 0.9954, 0.268], ["O", "2i", 0.2672, 0.7825, 0.0814], ["O", "2i", 0.2965, 0.9237, 0.5294], ["O", "2i", 0.3404, 0.2171, 0.0563], ["O", "2i", 0.387, 0.3017, 0.3603], ["O", "2i", 0.4001, 0.5137, 0.7854], ["O", "2i", 0.4659, 0.7807, 0.3676]], "relaxed_in": "r²SCAN", "starting_structure": "a measured one from the Crystallography Open Database"}, "values": {"r²SCAN_gap_without_the_coupling_eV": 5.39, "r²SCAN_gap_with_the_coupling_eV": 5.38, "valence_top_at": "zone-boundary point k = (0, 0.5, 0)", "conduction_bottom_at": "Γ", "valence_spin_splitting_meV": 0, "valence_spin_splitting_coefficient_α_eV_Å": 0, "conduction_spin_splitting_meV": 0, "conduction_spin_splitting_coefficient_α_eV_Å": 0}, "ground_state": {"method": "r²SCAN", "program": "dft", "energy_above_hull_meV_per_atom": 4, "magnetic_order": "none"}, "notes_on_the_results": {"notes": ["Without the coupling, neither edge is a threefold level that lies clear of the other bands, so no split-off energy is given."]}, "run_times": {"this_property": ["r²SCAN+SOC single point with band energies (40 atoms, 18 k-points, with a search for the band edges over many further k-points): 51 s on 16 vCPUs (AMD EPYC)."]}}